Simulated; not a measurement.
{"formula": "CeGeOSe2", "space_group": "P2_1/m", "property": "plasma frequency and Fermi velocity", "method": {"name": "r²SCAN", "program": "The DFT code and BoltzTraP2 26.3.1", "known_error": "In our tests on 28 metals, its plasma frequencies missed the measured ones by 13% in the median and were mostly too high, most of all in the magnets Fe and FeSn, at 1.7 and 2.6 times the measured."}, "notes": ["BoltzTraP2 interpolated the bands from 729 irreducible k-points. The sums over the Fermi surface are at 300 K, without spin–orbit coupling. The plasma frequency is Drude's, unscreened. All electrons are taken to have one mean free path λ, which isn't calculated. Correlations that make electrons heavier are left out.", "These are the figures of the magnetic order that is given, and can change much with that order.", "Where Ce's 4f states lie at the Fermi level, their correlation can make the real velocity and plasma frequency far lower.", "The remaining notes are on the crystal's structure and ground state.", "r²SCAN leaves the 4f electron of trivalent Ce at the Fermi level, which can make an insulator a metal. A partly filled 4f shell has several states in r²SCAN, and a calculation can end in one that is up to 0.1 eV per atom above the lowest."], "caution": "The crystal's structure or ground state is in some doubt; see the notes after the results.", "structure": {"cell": {"a": 3.95, "b": 3.898, "c": 13.371, "beta": 90.27}, "sites": [["Ce", "2e", 0.2498, 0.25, 0.0951], ["Ge", "2e", 0.2908, 0.25, 0.6068], ["O", "2e", 0.7505, 0.25, 0.0003], ["Se", "2e", 0.2473, 0.25, 0.8002], ["Se", "2e", 0.2751, 0.25, 0.3908]], "relaxed_in": "r²SCAN", "starting_structure": "a calculated one from the Alexandria database"}, "values": {"plasma_frequency_eV": 2.14, "rms_fermi_velocity_1e5_m_per_s": 2.12, "resistivity_times_mean_free_path_1e-16_ohm_m2": 33.0, "lowest_plasma_frequency_eV": 0.99, "highest_plasma_frequency_eV": 2.61, "resistivity_times_mean_free_path_along_best_axis_1e-16_ohm_m2": 25.7, "resistivity_times_mean_free_path_along_worst_axis_1e-16_ohm_m2": 59.8, "spin_polarisation_of_current_percent": -40}, "ground_state": {"method": "r²SCAN", "program": "dft", "energy_above_hull_meV_per_atom": 29, "magnetic_order": "ferromagnetic", "kind_of_order_is_decided_in_this_method": false}, "notes_on_the_results": {"notes": ["The plasma frequency is 2.61 eV along b, 2.45 at 2° from the normal to the bc plane and 0.99 at 2° from c, with a root mean square of 2.14.", "The resistivity times λ is 25.7 × 10⁻¹⁶ Ω m² along b, 28.4 at 6° from the normal to the bc plane and 59.8 at 6° from c, with a harmonic mean of 33.0.", "The mean plasma frequency is 1.17 eV for the majority spin and 1.80 eV for the minority spin, which add in squares. In these sums the two spins have 0.71 and 0.10 states per eV and atom, with root-mean-square velocities of 1.23 and 5.13 × 10⁵ m/s. With one relaxation time, the current's spin polarisation is 40%, in favour of the minority spin.", "The remaining notes are on the crystal's structure and ground state.", "The crystal's relaxation began in space group P4/nmm with 10 atoms in the primitive cell, and didn't keep that symmetry.", "The magnetic order is undecided, since an order that lay near or below parallel spins in rougher runs has no final run on this structure. DFT often gives a metal weak moments that the real one lacks, so this one's may not be real."]}, "run_times": {"this_property": ["r²SCAN single point with band energies, 5 runs (10 atoms, 420 k-points, spin-polarised): from 4.6 min (bands at 729 k-points) to 14 min (bands at 278 k-points) on 16 vCPUs, summing to 55 min.", "BoltzTraP2, band interpolation and Boltzmann transport, 3 runs (10 atoms, 9 bands): from 3 s (105 irreducible k-points) to 5 s (729 irreducible k-points) on 4 vCPUs (AMD EPYC), summing to 12 s.", "Together these used 15 vCPU-hours."]}}